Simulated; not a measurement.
{"formula": "HfCu4Al8", "space_group": "I4/mmm", "property": "relaxed structure and formation energy", "method": {"name": "r²SCAN", "program": "dft", "known_error": "On alloys and other crystals with few anions or none in our tests, it missed measured formation enthalpies by 0.05 eV per atom and volumes by 1.5% on average. Its competing phases and elements may have used any of our builds. Put on one zero, their energies agreed within 0.13 meV per atom in nine of ten, but about one magnetic run in fifty ended in another state."}, "notes": ["A learned potential took the relaxation's first steps, and DFT finished it. No distortion of lower symmetry was looked for, except any that an order of spins or orbitals brings, so the crystal may be unstable against one.", "The values with spin–orbit coupling rest on a further run, with no atom moved. All the others leave it out.", "The hull is built from a list of measured and predicted phases of these elements, in the same method. Most of those were relaxed by a learned potential and then loosely by DFT, which in a few left the potential's cell as it was.", "In our tests the cohesive energies of 22 transition metals missed by 0.4 eV per atom on average, and a compound carries its elements' errors in proportion.", "The states at the Fermi level are averaged over about 0.1 eV.", "A label such as Al1 counts that element's sites, in the structure's order.", "The formation energy is relative to hcp Hf, fcc Cu and fcc Al.", "Our list of phases has no other structure of this formula, so none was compared."], "structure": {"cell": {"a": 8.637, "c": 5.016}, "sites": [["Hf", "2a", 0, 0, 0], ["Cu", "8f", 0.25, 0.25, 0.25], ["Al", "8i", 0.3454, 0, 0], ["Al", "8j", 0.2853, 0.5, 0]], "relaxed_in": "r²SCAN", "before_relaxation": {"source": "a calculated one, made by putting other elements into a structure from the Materials Project or the Crystallography Open Database and relaxing it with the learned potential PET-OMat", "space_group": "I4/mmm", "cell": {"a": 8.691, "c": 5.081}, "sites": [["Hf", "2a", 0, 0, 0], ["Cu", "8f", 0.25, 0.25, 0.25], ["Al", "8i", 0.3448, 0, 0], ["Al", "8j", 0.285, 0.5, 0]]}}, "values": {"formation_energy_eV_per_atom": -0.252, "energy_above_hull_meV_per_atom": 48, "cohesive_energy_eV_per_atom": 4.15, "band_gap_eV": 0.0, "states_at_fermi_level_per_eV_per_atom": 0.27, "unenhanced_sommerfeld_coefficient_mJ_per_K2_per_mol_of_atoms": 0.63, "density_g_per_cm3": 5.76, "volume_Å3_per_atom": 14.39, "magnetic_order": "none", "formation_energy_with_spin_orbit_eV_per_atom": -0.251, "band_gap_with_spin_orbit_eV": 0.0, "states_at_fermi_level_with_spin_orbit_per_eV_per_atom": 0.27, "dimensions_of_bonding": 3, "is_polar": false, "nearest_neighbours_Å": {"Cu–Cu": 2.51, "Cu–Al": 2.52, "Hf–Al": 2.98}, "neighbours": {"Hf": "12 Al (4 at 2.98 and 8 at 3.12 Å) and 8 Cu at 3.30 Å", "Cu": "2 Cu at 2.51 Å, 8 Al (4 at 2.52 and 4 at 2.63 Å) and 2 Hf at 3.30 Å [icosahedron]", "Al1": "4 Cu at 2.63 Å, 9 Al (5 at 2.67 to 2.80 and 4 at 3.14 Å) and 1 Hf at 2.98 Å", "Al2": "4 Cu at 2.52 Å, 6 Al (2 at 2.62, 2 at 2.75 and 2 at 2.80 Å) and 2 Hf at 3.12 Å [distorted icosahedron]"}, "lowest_mixture_of_other_formulas": [{"formula": "CuAl2", "space_group": "Fm-3m", "share_of_atoms": 0.462, "formation_energy_eV_per_atom": -0.211, "structure_is_from": "the Materials Project"}, {"formula": "HfCu6Al6", "space_group": "Immm", "share_of_atoms": 0.333, "formation_energy_eV_per_atom": -0.34, "structure_is_from": "Alexandria"}, {"formula": "HfAl3", "space_group": "I4/mmm", "share_of_atoms": 0.205, "formation_energy_eV_per_atom": -0.439, "structure_is_from": "the Materials Project"}], "energy_above_that_mixture_meV_per_atom": 48}, "notes_on_the_results": {"notes": ["No lower state came from starting with parallel or opposed spins. The first, coarse run had moments, which died in the relaxation."]}, "run_times": {"relaxation_and_ground_state": ["The learned potential PET-MAD, first guess at the structure, which DFT may not use (13 atoms): 14 s on 4 vCPUs (AMD EPYC).", "r²SCAN single point, 9 runs: from 5 s (13 atoms, 192 k-points, light settings) to 33 s (26 atoms, 80 k-points, spin-polarised, light settings) on 4 vCPUs (Intel Xeon), summing to 2.4 min.", "r²SCAN single point (26 atoms, 96 k-points, spin-polarised, light settings): 13 s on 16 vCPUs (AMD EPYC).", "r²SCAN relaxation, 2 runs (13 atoms, 180 k-points, spin-polarised, 5 steps): 21 to 40 s each on 4 vCPUs.", "r²SCAN single point with band energies (13 atoms, 256 k-points, bands at 140 k-points): 13 s on 16 vCPUs (Intel Xeon Platinum 8488C).", "r²SCAN single point with density of states (13 atoms, 6×6×6 k-mesh, 12×12×12 k-mesh for the density of states): 23 s on 4 vCPUs (Intel Xeon 6975P-C).", "r²SCAN+SOC single point with density of states (13 atoms, 6×6×6 k-mesh, 12×12×12 k-mesh for the density of states): 53 s on 16 vCPUs (Intel Xeon).", "Together these used 37 vCPU-minutes."]}}